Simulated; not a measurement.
{"formula": "AgIn5Te8", "space_group": "P-42m", "property": "piezoelectric response", "method": {"name": "r²SCAN+rVV10, from the Berry phases and stresses of strained cells, the Born charges and the vibrations at Γ, at 0 K, with the response to a field in r²SCAN", "program": "dft", "known_error": "In our tests of r²SCAN on three crystals like wurtzite, d₃₃ was 2 to 20% from the measured one, and a soft crystal's coefficients, or those whose electrons' and atoms' parts largely cancel, can be much further off."}, "notes": ["The coefficients are the independent ones of one domain, in Voigt's notation, with x along a and y in the plane of a and b. e is for a held strain, and d for a free crystal.", "The values leave out spin–orbit coupling.", "The remaining notes are on the crystal's structure and ground state.", "r²SCAN+rVV10 puts Cu's and Ag's filled d levels too high, so such a compound's gap is typically 0.6 to 1.1 eV too narrow, and can close.", "With spin–orbit coupling a gap in r²SCAN+rVV10 is usually too narrow, so it needn't be nearer the real one than the gap without."], "caution": "Some of these results are doubtful; see the notes after them.", "structure": {"cell": {"a": 6.23, "c": 12.595}, "sites": [["Ag", "1a", 0, 0, 0], ["In", "1b", 0.5, 0.5, 0.5], ["In", "4m", 0, 0.5, 0.244], ["Te", "4n", 0.2232, 0.2232, 0.3877], ["Te", "4n", 0.2727, 0.2727, 0.8883]], "relaxed_in": "r²SCAN+rVV10", "starting_structure": "a calculated one from the Materials Project"}, "values": {"largest_longitudinal_e_C_per_m2": 0.19, "largest_longitudinal_d_pC_per_N": 4.8, "largest_shear_d_pC_per_N": 8.7, "size_of_hydrostatic_d_pC_per_N": 0.0, "largest_longitudinal_g_mV_m_per_N": 42.5, "largest_thickness_coupling_k2_percent": 0.6, "largest_shear_thickness_coupling_k2_percent": 1.2, "largest_clamped_film_e31f_C_per_m2": 0.18, "largest_harvesting_figure_GPa": 0.3, "e_C_per_m2": {"e14": -0.16, "e36": -0.18}, "d_pC_per_N": {"d14": -8.7, "d36": -7.3}, "elastic_constants_GPa": {"C11": 42.3, "C12": 27.3, "C13": 22.0, "C33": 38.9, "C44": 18.5, "C66": 24.3}}, "ground_state": {"method": "r²SCAN+rVV10", "program": "dft", "energy_above_hull_meV_per_atom": 0, "magnetic_order": "none"}, "notes_on_the_results": {"notes": ["The longitudinal e is largest in size along (x, y, z) = (0.58, 0.58, 0.58), at −0.19 C/m². Of that, +0.54 comes from the electrons with the atoms held, and −0.73 from the atoms' shifts.", "A plate's most nearly longitudinal thickness vibration has a coupling k² of up to 0.6%, with the plate's normal along (x, y, z) = (0.55, 0.55, 0.62). Along it, the static permittivity with the cell held is 12.5, and the stiffness against stretching is 56 GPa. A shear thickness vibration's k² is up to 1.2%, with the normal along the lattice's [110]. Its motion is along (x, y, z) = (0.00, 0.00, 1.00), with an e of 0.16 C/m² in size and a stiffness at zero field of 18.5 GPa. The static permittivity along that normal is 12.8.", "In a film that its substrate holds in the plane, the transverse coefficient e₃₁,f, which is the charge on its faces for a stretch in the plane, is up to 0.18 C/m² in size, with the film's normal along c. With that normal, e₃₁,f is −0.18 C/m² for a stretch along (x, y, z) = (0.71, 0.71, 0.00), against +0.18 for one across that. Of the −0.18, +0.40 comes from the electrons with the atoms held, and −0.58 from the atoms' shifts, to which the vibration at 180 cm⁻¹ (71% In and 29% Te, by kinetic energy) gives −0.29. The harvesting figure e₃₁,f²/ε is up to 0.3 GPa, with the normal along c, where the film's relative permittivity is 12.0.", "In size, the largest longitudinal d is 4.8 pC/N, along (x, y, z) = (0.58, 0.58, 0.58). The largest voltage coefficient g of a plate with electrodes on its faces, which is d over the free crystal's permittivity, both along its normal, is 42.5 mV m/N, along (x, y, z) = (0.57, 0.57, 0.58). The largest shear coefficient of any cut is 8.7 pC/N in size, with the field along a, and the shear in the plane normal to the field. The crystal isn't polar, so an equal pressure on all sides gives no polarisation.", "The electrons' and the atoms' parts largely cancel, so e and the figures that follow from it are rough."]}, "run_times": {"this_property": ["r²SCAN+rVV10 finite-difference Γ-point phonons with their ground state (14 atoms, 72 k-points): 3.0 min on 16 vCPUs (AMD EPYC).", "r²SCAN DFPT permittivity and Born charges with their ground state (14 atoms, 72 k-points, further k-points of its own for the field's response): 8 s on one H100 GPU.", "r²SCAN+rVV10 single point with Berry-phase polarisation, 4 runs (14 atoms, 256 k-points): 78 s to 2.4 min each on 16 vCPUs (AMD EPYC), summing to 8.2 min.", "r²SCAN+rVV10 single point with Berry-phase polarisation (14 atoms, 256 k-points): 16 s on one H100 GPU.", "Together these used 3.0 vCPU-hours and 24 s of an H100."]}}